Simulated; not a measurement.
{"formula": "Fe4Rh5Cu", "space_group": "P4/mmm", "property": "Bader charges", "method": {"name": "r²SCAN, with Bader's analysis of the density", "program": "our DFT code", "known_error": "In our tests on over 100 crystals, our DFT code's and VASP's mean charges of an element differed by 0.01 e in the median, and by about 0.3 e at most, in perchlorates, where our DFT code's match a calculation with all the electrons."}, "notes": ["Sites are numbered by element in the order of the structure's list, and are given only where an element's atoms differ by 0.05 e or more.", "A Bader charge is not an oxidation state: in a salt it's usually smaller, and in an alloy it also counts how the atoms share the space.", "Our own script averages the atoms' charges, and gives any maximum of the density on a bond between two like atoms of a non-metal or metalloid to those atoms.", "Electrons between the atoms, as in an electride, count as an atom's unless the density has a maximum there.", "The remaining notes are on the crystal's structure and ground state.", "r²SCAN puts the magnetic metals Cr, Fe and Co too low in energy beside many of their compounds, so one that has been made can seem unstable, most of all where that element is among its competing phases.", "r²SCAN can give a metal moments that are too large, or that the real one lacks, and can choose the wrong order."], "caution": "The crystal's structure or ground state is in some doubt; see the notes after the results.", "values": {"mean_charges_e": {"Fe": 0.7, "Rh": -0.58, "Cu": 0.14}, "charges_of_unlike_sites_e": {"Rh1": -0.67, "Rh2": -0.65, "Rh3": -0.48}, "mean_basin_volumes_Å3": {"Fe": 10.2, "Rh": 16.2, "Cu": 10.8}}, "structure": {"cell": {"a": 3.003, "c": 14.717}, "sites": [["Fe", "2g", 0, 0, 0.1024], ["Fe", "2g", 0, 0, 0.3078], ["Rh", "1c", 0.5, 0.5, 0], ["Rh", "2h", 0.5, 0.5, 0.2017], ["Rh", "2h", 0.5, 0.5, 0.4002], ["Cu", "1b", 0, 0, 0.5]], "relaxed_in": "r²SCAN", "starting_structure": "a calculated one from the Alexandria database"}, "ground_state": {"method": "r²SCAN", "program": "our DFT code", "energy_above_hull_meV_per_atom": 9, "magnetic_order": "ferromagnetic"}, "notes_on_the_results": {"notes": ["The remaining notes are on the crystal's structure and ground state.", "The ground state leaves out spin–orbit coupling, which is strong on Rh, and can change or remove the moments, and with them the order and any gap."]}, "run_times": {"this_property": ["Our DFT code, r²SCAN single point with Bader charges (10 atoms, 676 k-points, spin-polarised): 2.0 min on 4 vCPUs (AMD EPYC)."]}}